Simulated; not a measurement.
{"material": "amorphous C₇₈Si₂₂ at 2.014 g/cm³", "nominal_atomic_percent": {"C": 78.0, "Si": 22.0}, "how_its_cells_were_made": "Learned potentials (NEPs) cooled 6 melts of about 100 atoms (starting temperature 3800 to 4200 K) at 34 to 540 K/ps, at the stated density. Of several coolings of each, the amorphous one of lowest energy was annealed by the learned potential PET-MAD. The amorphous ones were 5 from NEP89. VASP, in r²SCAN+rVV10 without spin, then relaxed each glass's atoms at 0 K. Springs hindered gas molecules from forming while it was hot. The density is an input. So fast a quench leaves far more dangling bonds than a real film has, and the composition may really crystallise or unmix.", "remarks": ["Some of these results are doubtful; see the notes after them."], "cell": "Number 4 of 5. One cell's values scatter about the glass's.", "atoms_in_the_cell": {"C": 78, "Si": 22}, "structure": {"method": "A learned potential's quench, last relaxed in r²SCAN+rVV10 by our DFT code.", "cubic_cell_side_angstrom": 10.863, "positions_angstrom": {"C": [[3.26, 4.93, 9.26], [6.8, 1.9, 10.11], [0.35, 7.26, 1.14], [2.08, 5.85, 0.47], [8.27, 6.53, 2.2], [7.08, 9.29, 5.48], [4.91, 2.77, 8.38], [4.59, 0.55, 9.64], [4.83, 2.23, 4.64], [5.65, 3.7, 7.68], [0.24, 10.69, 0.42], [0.8, 0.61, 8.13], [5.13, 10.71, 5.41], [4.36, 0.9, 4.97], [0.67, 5.87, 0.82], [1.59, 3.6, 10.45], [10.04, 10.83, 3.27], [7.09, 3.81, 7.68], [4.14, 8.02, 2.86], [1.08, 5.45, 6.4], [8.51, 7.59, 5.98], [5.66, 6.21, 3.22], [4.09, 5.95, 8.81], [4.08, 7.16, 1.6], [4.52, 9.24, 8.09], [10.8, 8.23, 10.82], [0.45, 3.48, 0.53], [4.14, 4.63, 4.65], [5.13, 4.87, 1.1], [8.38, 3.78, 2.74], [5.33, 1.88, 9.5], [7.18, 5.97, 2.9], [7.68, 4.93, 7.02], [5.28, 4.95, 3.96], [0.61, 2.64, 5.72], [7.29, 0.66, 10.6], [9.48, 6.68, 6.33], [7.34, 4.57, 3.19], [6.74, 5.93, 6.7], [6.15, 2.62, 4.16], [4.13, 0.07, 0.0], [3.48, 5.6, 5.53], [3.87, 3.24, 4.86], [10.81, 4.74, 1.0], [6.56, 10.61, 5.23], [2.27, 4.98, 6.04], [7.56, 0.62, 4.72], [6.28, 8.13, 5.75], [8.44, 2.46, 3.18], [4.58, 10.39, 8.73], [8.57, 7.75, 1.56], [8.46, 8.99, 5.53], [9.98, 8.11, 1.28], [0.3, 1.14, 10.83], [0.67, 1.59, 9.36], [2.68, 6.94, 1.15], [4.15, 6.76, 6.02], [6.24, 3.97, 3.79], [4.05, 10.11, 1.0], [9.13, 5.31, 6.89], [10.83, 2.18, 0.88], [4.94, 7.74, 5.25], [1.8, 2.6, 9.49], [1.06, 10.1, 8.09], [5.66, 2.63, 10.75], [0.79, 9.25, 9.19], [7.14, 7.14, 6.16], [2.4, 4.82, 10.4], [1.58, 8.98, 2.31], [1.63, 7.78, 1.66], [0.03, 6.92, 8.51], [7.38, 1.86, 4.03], [0.46, 9.58, 10.5], [4.96, 5.98, 1.83], [4.96, 7.47, 3.77], [5.41, 3.77, 0.52], [7.62, 10.41, 0.12], [0.23, 7.92, 9.37]], "Si": [[0.41, 7.12, 6.7], [9.82, 5.45, 8.78], [3.09, 3.2, 8.3], [7.37, 8.67, 0.52], [7.11, 7.21, 9.52], [10.8, 9.78, 2.06], [5.0, 5.51, 7.25], [4.79, 7.64, 9.21], [2.55, 0.51, 4.39], [7.94, 3.12, 9.17], [10.65, 4.03, 6.62], [9.08, 4.96, 1.51], [0.25, 0.95, 6.31], [2.36, 3.13, 5.98], [4.08, 9.24, 6.2], [9.86, 1.53, 2.48], [1.56, 9.39, 6.38], [10.25, 3.0, 8.74], [5.0, 8.47, 0.5], [3.2, 9.67, 2.71], [9.27, 10.62, 4.92], [7.98, 5.18, 10.28]]}}, "density": {"method": "It's an input.", "g_per_cm3": 2.01}, "pressure": {"method": "The static pressure at that density, in r²SCAN+rVV10 by our DFT code.", "known_error": "It was within 1.5 GPa of VASP's in 19 films. It depends on the quench, and isn't a prediction of a deposited film's stress.", "gpa": -2.6}, "thermal_conductivity": {"method": "Calculated by the harmonic theory of Allen and Feldman, in r²SCAN+rVV10 without spin, by our plane-wave PAW DFT code. That relaxed the cell's atoms again at its volume, to 0.003 eV/Å, and found its force constants by perturbation theory, at 500 eV and the k-point (¼, ¼, ¼). They were interpolated to 4×4×4 wavevectors. The long-ranged forces of the Born charges are left out in this cell, where the filled and empty levels at that k-point, which may be a defect's, lie within 0.5 eV, and the levels there are smeared by 0.05 eV. A mode's diffusivity sums its couplings to the others by the heat flux, and we gave that sum's delta function a Gaussian's standard deviation of 2 meV, which is four spacings of the lower half of the modes. The modes have Bose–Einstein statistics, and the structure is frozen at every temperature. Anharmonicity, the long free paths of sound waves, any electrons' heat and a film's interfaces are left out.", "known_error": "It failed its check, and can read far too low. For 17 films of silicon nitride, silicon and carbon at room temperature, it gave a median 0.7 of the measured value, and 0.4 to 1.0 for eight in ten. It told them apart no better than one constant does. Hydrogenated silicon came out at a third of the measured value, and a bulk diamond-like carbon at under a tenth. Three carbon films read 0.8 to 1.5 at room temperature, and 0.4 to 0.9 at 100 K.", "at_300_k_w_per_m_k": 0.985, "along_x_y_and_z_at_300_k_w_per_m_k": [0.884, 1.39, 0.685], "by_temperature_w_per_m_k": {"100 K": 0.392, "150 K": 0.611, "200 K": 0.776, "250 K": 0.896, "300 K": 0.985, "400 K": 1.1, "500 K": 1.17, "600 K": 1.22}}, "notes_on_the_results": {"remarks": ["1 of the 6 melts ended with crystallites or stacked layers, and is left out.", "The cells that count have small voids, as 2% of their volume lies over 2.5 Å from any atom."]}, "run_times": ["r²SCAN+rVV10 relaxation, perturbation theory and Allen–Feldman sums in our DFT code (100 atoms): 430 s on 16 vCPUs (AMD EPYC)."]}